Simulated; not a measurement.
{"material": "Pt₂Si on N-terminated diamond(001)", "family": "contacts to diamond", "design": {"semiconductor": "diamond", "face": "(001)", "contact": "Pt2Si", "termination": "N"}, "name": "Pt₂Si on N-terminated diamond(001)", "semiconductor": "diamond", "semiconductor_face": "(001)", "contact": "Pt2Si", "contact_structure": "ThH₂ type", "contact_space_group": "I4/mmm", "spin": "none, so any magnetic order is left out", "terminating_element": "N", "segregated_element": null, "method": "Periodic cells of alternating semiconductor and contact, each with two interfaces and its own orientation of the contact, which takes the strain. The learned potential PET-MAD chose each cell's endings and arrangement. Our DFT code then relaxed all but the semiconductor's middle in r²SCAN (PAW, 480 eV). A barrier joins r²SCAN's Fermi level to the bulk's HSE06 band edges through the electrostatic potential in that middle, with spin–orbit coupling in the valence edge. It and the interface energy are means of the cell's two interfaces. The interface energy is against the bulk semiconductor and the strained contact, whose strain energy is the learned potential's, at the chemical potentials given, which are in the middle of any range that is left free, and against the pure element for any added atoms. That with no reservoir has each cell at the potentials that favour it least, of those that the two crystals allow. A relaxation has settled once its forces are under 0.12 eV/Å and the next step promises under 0.03 eV, or once they are under 0.35 eV/Å and two steps have gained under 0.03 eV.", "check_against_measurements": {"summary": "This method failed its comparison with measurements on such contacts. Against published hole barriers of 38 contacts on bare or terminated diamond, it was 0.62 eV off (root mean square), and 0.31 eV too high on average. The difference between two contacts or terminations was 0.66 eV off, which ties with the 0.67 eV of predicting none. Compounds and interface energies are unchecked. That comparison came before terminated faces were made to keep their order, and a rerun of most of those cases was no better. The calculated gap is 5.30 eV, against a measured 5.47 (as quoted by Baumann and Nemanich, Journal of Applied Physics 83, 2072, 1998). So these values are this method's, and aren't known to be a real contact's.", "properties": {}}, "notes": ["every interface is clean and at 0 K; the search lets the outer 3 to 4 Å of each crystal mix, which for a reactive metal can take up most or all of the contact, as that may be only 11 Å thick", "the search is short and can miss the lowest arrangement, and the barriers have no image lowering or band bending", "the k-mesh is shifted to leave out the zone's centre, so states at a band's very edge aren't sampled; a negative barrier means that the Fermi level lies in the band, and its size is rough", "VASP supplied the band edges' small steps from the k-mesh to the true extrema, and the spin–orbit shift", "each face has one terminating atom for each of its outer atoms, and the search favoured arrangements that keep that layer on it under the contact"], "caution": "Some of these results are doubtful; see the notes after them.", "electron_barrier_eV": 3.27, "hole_barrier_eV": 2.03, "hse06_band_gap_eV": 5.3, "interface_energy_J_per_m2": 3.91, "interface_energy_with_no_reservoir_J_per_m2": 4.5, "values_are": "means over the cells", "cells_without_a_result": 0, "barrier_standard_error_eV": 0.12, "barrier_standard_error_is": "from the 0.17 eV by which such a contact's cells usually scatter", "chemical_potentials_against_the_elements_eV": {"C": 0.0, "Pt": -0.58, "Si": -1.16}, "cells": [{"contact_face": "(001)", "contact_strains_percent": [1.0, 1.0], "area_angstrom2": 31.7, "formula": "C90N10Pt16Si10", "electron_barrier_eV": 3.25, "hole_barrier_eV": 2.05, "interface_energy_J_per_m2": 3.91, "k_mesh": [6, 6, 1], "largest_force_eV_per_angstrom": 0.178, "relaxation_settled": true, "thickest_mixed_layer_angstrom": 0.0, "contact_atoms": 26, "contact_atoms_over_3.6_angstrom_from_the_semiconductors": 22, "structure_from_the_learned_potential": {"lattice_angstrom": [[2.518, 5.035, 0.0], [-5.035, 2.518, 0.0], [-3.574, -1.062, 31.703]], "species": ["Si", "Si", "Pt", "Pt", "Pt", "Pt", "Si", "Si", "N", "N", "N", "N", "N", "C", "C", "C", "C", "C", "C", "C", "C", "C", "C", "C", "C", "C", "C", "C", "C", "C", "C", "C", "C", "C", "C", "C", "C", "C", "C", "C", "C", "C", "C", "C", "C", "C", "C", "C", "C", "C", "C", "C", "C", "C", "C", "C", "C", "C", "C", "C", "C", "C", "C", "C", "C", "C", "C", "C", "C", "C", "C", "C", "C", "C", "C", "C", "C", "C", "C", "C", "C", "C", "C", "C", "C", "C", "C", "C", "C", "C", "C", "C", "C", "C", "C", "C", "C", "C", "C", "C", "C", "C", "C", "N", "N", "N", "N", "N", "Si", "Si", "Pt", "Pt", "Pt", "Pt", "Si", "Si", "Pt", "Pt", "Pt", "Pt", "Si", "Si", "Pt", "Pt", "Pt", "Pt"], "cartesian_positions_angstrom": [[1.056, 4.243, -13.298], [-2.519, 3.109, -13.291], [-4.53, 2.47, -11.957], [-1.97, 1.166, -11.923], [-3.25, 4.942, -11.811], [-0.716, 3.634, -11.644], [-1.35, 5.777, -10.556], [-0.01, 1.422, -10.207], [-3.741, 3.798, -8.9], [-1.347, 6.223, -8.874], [-1.238, 1.282, -8.865], [0.822, 3.792, -8.785], [-0.828, 3.786, -8.764], [-3.792, 2.512, -8.084], [1.197, 5.06, -8.005], [1.201, 2.501, -8.0], [-1.194, 2.492, -8.002], [-1.213, 5.05, -7.979], [-2.509, 2.543, -7.16], [-2.525, 5.025, -7.144], [2.501, 5.011, -7.149], [-0.006, 5.104, -7.063], [0.001, 2.469, -7.056], [-2.528, 3.776, -6.244], [-2.511, 6.288, -6.247], [0.006, 3.78, -6.205], [-2.516, 1.295, -6.212], [-0.008, 1.234, -6.211], [-1.264, 3.78, -5.341], [-1.26, 6.307, -5.338], [-3.781, 3.765, -5.343], [1.265, 3.778, -5.338], [-1.261, 1.263, -5.327], [-1.261, 5.039, -4.452], [-3.773, 5.034, -4.452], [1.26, 5.037, -4.443], [-1.258, 2.523, -4.444], [-3.779, 2.519, -4.446], [0.0, 5.036, -3.561], [-2.518, 2.518, -3.561], [-2.518, 5.036, -3.561], [0.0, 0.0, -3.561], [0.0, 2.518, -3.561], [0.0, 6.294, -2.67], [-2.518, 3.777, -2.67], [-2.518, 6.294, -2.67], [0.0, 1.259, -2.67], [0.0, 3.777, -2.67], [1.259, 3.777, -1.78], [-1.259, 1.259, -1.78], [-1.259, 3.777, -1.78], [-1.259, 6.294, -1.78], [-3.777, 3.777, -1.78], [1.259, 5.036, -0.89], [-1.259, 2.518, -0.89], [-1.259, 5.036, -0.89], [-3.777, 2.518, -0.89], [1.259, 2.518, -0.89], [-2.518, 5.036, 0.0], [0.0, 0.0, 0.0], [0.0, 2.518, 0.0], [0.0, 5.036, 0.0], [-2.518, 2.518, 0.0], [-2.518, 6.294, 0.89], [0.0, 1.259, 0.89], [0.0, 3.777, 0.89], [-2.518, 1.259, 0.89], [-2.518, 3.777, 0.89], [-1.259, 3.777, 1.78], [-1.259, 6.294, 1.78], [-3.777, 3.777, 1.78], [1.259, 3.777, 1.78], [-1.259, 1.259, 1.78], [-1.259, 5.036, 2.67], [-3.777, 2.518, 2.67], [1.259, 2.518, 2.67], [1.259, 5.036, 2.67], [-1.259, 2.518, 2.67], [0.0, 2.518, 3.561], [0.0, 5.036, 3.561], [-2.518, 2.518, 3.561], [-2.518, 5.036, 3.561], [0.0, 0.0, 3.561], [-0.002, 6.294, 4.439], [-2.521, 6.309, 4.454], [-2.521, 3.776, 4.454], [0.002, 1.248, 4.454], [-0.0, 3.774, 4.455], [-1.256, 6.321, 5.324], [-1.265, 1.232, 5.326], [-1.265, 3.771, 5.329], [1.266, 3.776, 5.366], [-3.782, 3.784, 5.363], [-1.268, 5.086, 6.167], [-1.262, 2.452, 6.18], [1.257, 2.527, 6.262], [-3.762, 2.544, 6.264], [1.247, 5.022, 6.274], [-0.054, 2.516, 7.095], [-0.074, 5.057, 7.109], [-2.466, 5.057, 7.113], [-2.46, 2.491, 7.124], [0.01, 0.003, 7.199], [-0.445, 3.774, 7.892], [-2.091, 3.765, 7.902], [-0.026, 6.262, 7.978], [0.086, 1.333, 7.98], [-2.566, 6.274, 8.018], [-1.256, 6.122, 9.321], [0.096, 1.773, 9.665], [-0.54, 3.912, 10.755], [-3.04, 5.124, 10.927], [-1.805, 1.343, 11.03], [-4.282, 2.563, 11.068], [-2.307, 3.305, 12.409], [1.265, 4.441, 12.407], [-1.791, 1.354, 13.947], [-3.042, 5.131, 13.929], [-0.524, 3.869, 13.983], [-4.307, 2.618, 13.902], [0.103, 1.984, 15.408], [-1.156, 5.761, 15.407], [-4.306, 2.614, 16.834], [-0.526, 3.866, 16.912], [-3.042, 5.13, 16.865], [-1.79, 1.351, 16.885]]}, "structure_relaxed_in_r2scan": {"lattice_angstrom": [[2.518, 5.035, 0.0], [-5.035, 2.518, 0.0], [-3.33, -1.269, 31.464]], "species": ["Si", "Si", "Pt", "Pt", "Pt", "Pt", "Si", "Si", "N", "N", "N", "N", "N", "C", "C", "C", "C", "C", "C", "C", "C", "C", "C", "C", "C", "C", "C", "C", "C", "C", "C", "C", "C", "C", "C", "C", "C", "C", "C", "C", "C", "C", "C", "C", "C", "C", "C", "C", "C", "C", "C", "C", "C", "C", "C", "C", "C", "C", "C", "C", "C", "C", "C", "C", "C", "C", "C", "C", "C", "C", "C", "C", "C", "C", "C", "C", "C", "C", "C", "C", "C", "C", "C", "C", "C", "C", "C", "C", "C", "C", "C", "C", "C", "C", "C", "C", "C", "C", "C", "C", "C", "C", "C", "N", "N", "N", "N", "N", "Si", "Si", "Pt", "Pt", "Pt", "Pt", "Si", "Si", "Pt", "Pt", "Pt", "Pt", "Si", "Si", "Pt", "Pt", "Pt", "Pt"], "cartesian_positions_angstrom": [[0.974, 4.4, -13.268], [-2.707, 3.205, -13.263], [-4.64, 2.538, -11.939], [-2.054, 1.306, -11.859], [-3.413, 5.045, -11.789], [-0.846, 3.785, -11.769], [-1.474, 5.831, -10.592], [0.023, 1.43, -10.186], [-3.721, 3.798, -8.894], [-1.353, 6.225, -8.88], [-1.236, 1.294, -8.873], [0.873, 3.785, -8.782], [-0.867, 3.78, -8.768], [-3.786, 2.514, -8.084], [1.207, 5.058, -8.023], [1.22, 2.502, -8.0], [-1.2, 2.506, -8.005], [-1.216, 5.039, -7.998], [-2.512, 2.526, -7.163], [-2.519, 5.026, -7.139], [2.507, 5.017, -7.157], [0.002, 5.091, -7.079], [0.008, 2.478, -7.068], [-2.529, 3.77, -6.252], [-2.51, 6.293, -6.25], [0.004, 3.779, -6.216], [-2.511, 1.284, -6.222], [-0.001, 1.236, -6.22], [-1.263, 3.78, -5.345], [-1.258, 6.306, -5.344], [-3.775, 3.766, -5.34], [1.264, 3.778, -5.342], [-1.255, 1.261, -5.333], [-1.261, 5.04, -4.454], [-3.775, 5.035, -4.453], [1.259, 5.038, -4.448], [-1.258, 2.519, -4.45], [-3.777, 2.517, -4.449], [0.0, 5.036, -3.561], [-2.518, 2.518, -3.561], [-2.518, 5.036, -3.561], [0.0, 0.0, -3.561], [0.0, 2.518, -3.561], [0.0, 6.294, -2.67], [-2.518, 3.777, -2.67], [-2.518, 6.294, -2.67], [0.0, 1.259, -2.67], [0.0, 3.777, -2.67], [1.259, 3.777, -1.78], [-1.259, 1.259, -1.78], [-1.259, 3.777, -1.78], [-1.259, 6.294, -1.78], [-3.777, 3.777, -1.78], [1.259, 5.036, -0.89], [-1.259, 2.518, -0.89], [-1.259, 5.036, -0.89], [-3.777, 2.518, -0.89], [1.259, 2.518, -0.89], [-2.518, 5.036, 0.0], [0.0, 0.0, 0.0], [0.0, 2.518, 0.0], [0.0, 5.036, 0.0], [-2.518, 2.518, 0.0], [-2.518, 6.294, 0.89], [0.0, 1.259, 0.89], [0.0, 3.777, 0.89], [-2.518, 1.259, 0.89], [-2.518, 3.777, 0.89], [-1.259, 3.777, 1.78], [-1.259, 6.294, 1.78], [-3.777, 3.777, 1.78], [1.259, 3.777, 1.78], [-1.259, 1.259, 1.78], [-1.259, 5.036, 2.67], [-3.777, 2.518, 2.67], [1.259, 2.518, 2.67], [1.259, 5.036, 2.67], [-1.259, 2.518, 2.67], [0.0, 2.518, 3.561], [0.0, 5.036, 3.561], [-2.518, 2.518, 3.561], [-2.518, 5.036, 3.561], [0.0, 0.0, 3.561], [0.003, 6.294, 4.44], [-2.519, 6.306, 4.45], [-2.522, 3.776, 4.448], [0.002, 1.25, 4.451], [-0.0, 3.775, 4.453], [-1.254, 6.319, 5.325], [-1.261, 1.234, 5.331], [-1.266, 3.771, 5.326], [1.267, 3.781, 5.359], [-3.781, 3.781, 5.358], [-1.263, 5.076, 6.173], [-1.261, 2.461, 6.192], [1.261, 2.528, 6.249], [-3.767, 2.539, 6.264], [1.258, 5.025, 6.272], [-0.041, 2.519, 7.108], [-0.056, 5.049, 7.113], [-2.475, 5.052, 7.106], [-2.469, 2.493, 7.133], [0.012, 0.006, 7.199], [-0.391, 3.777, 7.877], [-2.134, 3.768, 7.887], [-0.023, 6.259, 7.985], [0.096, 1.334, 7.989], [-2.571, 6.271, 8.004], [-1.281, 6.124, 9.3], [0.202, 1.732, 9.7], [-0.433, 3.787, 10.874], [-2.903, 5.04, 10.899], [-1.738, 1.229, 10.966], [-4.19, 2.507, 11.048], [-2.256, 3.173, 12.376], [1.425, 4.367, 12.371], [-1.679, 1.26, 13.861], [-2.937, 5.036, 13.844], [-0.42, 3.78, 13.867], [-4.199, 2.522, 13.854], [0.209, 1.893, 15.286], [-1.049, 5.67, 15.286], [-4.195, 2.525, 16.704], [-0.416, 3.782, 16.718], [-2.936, 5.045, 16.711], [-1.678, 1.268, 16.729]]}}, {"contact_face": "(110)", "contact_strains_percent": [1.0, -5.5], "area_angstrom2": 31.7, "formula": "C110N10Pt16Si10", "electron_barrier_eV": 3.29, "hole_barrier_eV": 2.01, "interface_energy_J_per_m2": 3.91, "k_mesh": [6, 6, 1], "largest_force_eV_per_angstrom": 0.258, "relaxation_settled": true, "thickest_mixed_layer_angstrom": 0.0, "contact_atoms": 26, "contact_atoms_over_3.6_angstrom_from_the_semiconductors": 22, "structure_from_the_learned_potential": {"lattice_angstrom": [[2.518, 5.035, 0.0], [-5.035, 2.518, 0.0], [1.26, -0.008, 35.231]], "species": ["Si", "Si", "Pt", "Pt", "Pt", "Pt", "Si", "Si", "N", "N", "N", "N", "N", "C", "C", "C", "C", "C", "C", "C", "C", "C", "C", "C", "C", "C", "C", "C", "C", "C", "C", "C", "C", "C", "C", "C", "C", "C", "C", "C", "C", "C", "C", "C", "C", "C", "C", "C", "C", "C", "C", "C", "C", "C", "C", "C", "C", "C", "C", "C", "C", "C", "C", "C", "C", "C", "C", "C", "C", "C", "C", "C", "C", "C", "C", "C", "C", "C", "C", "C", "C", "C", "C", "C", "C", "C", "C", "C", "C", "C", "C", "C", "C", "C", "C", "C", "C", "C", "C", "C", "C", "C", "C", "C", "C", "C", "C", "C", "C", "C", "C", "C", "C", "C", "C", "C", "C", "C", "C", "C", "C", "C", "C", "N", "N", "N", "N", "N", "Si", "Si", "Pt", "Pt", "Pt", "Pt", "Si", "Si", "Pt", "Pt", "Pt", "Pt", "Si", "Si", "Pt", "Pt", "Pt", "Pt"], "cartesian_positions_angstrom": [[-2.312, 4.57, -15.064], [-1.249, 0.669, -15.064], [-4.284, 3.825, -13.737], [-1.806, 2.605, -13.694], [-3.042, 6.387, -13.58], [-0.542, 5.177, -13.41], [0.091, 3.034, -12.328], [-3.772, 2.35, -11.982], [2.473, 5.012, -10.676], [0.083, 2.59, -10.644], [-2.54, 2.486, -10.64], [-2.089, 5.024, -10.567], [-0.446, 5.027, -10.545], [0.012, 1.262, -9.861], [-2.454, 3.75, -9.79], [-2.459, 6.31, -9.772], [-0.07, 6.313, -9.77], [-0.048, 3.771, -9.752], [-1.265, 1.241, -8.938], [-3.757, 3.799, -8.932], [1.265, 3.786, -8.92], [-1.259, 3.707, -8.842], [-1.262, 6.345, -8.825], [1.27, 5.035, -8.026], [1.259, 2.518, -8.027], [-1.261, 5.029, -7.992], [-1.258, 2.487, -7.991], [-3.769, 2.546, -7.981], [0.005, 2.509, -7.116], [0.001, 0.018, -7.113], [-2.518, 5.034, -7.12], [0.005, 5.037, -7.118], [-2.513, 2.521, -7.098], [0.005, 3.778, -6.23], [-2.515, 6.296, -6.232], [0.001, 1.262, -6.218], [-2.515, 3.781, -6.219], [-0.002, 6.297, -6.222], [1.263, 3.778, -5.34], [-1.255, 3.778, -5.338], [-3.775, 3.776, -5.332], [-1.26, 1.26, -5.332], [-1.258, 6.293, -5.337], [1.259, 5.034, -4.449], [1.26, 2.521, -4.449], [-3.778, 2.516, -4.45], [-1.26, 5.037, -4.446], [-1.258, 2.519, -4.447], [0.0, 5.036, -3.561], [-2.518, 2.518, -3.561], [-2.518, 5.036, -3.561], [0.0, 0.0, -3.561], [0.0, 2.518, -3.561], [0.0, 6.294, -2.67], [-2.518, 3.777, -2.67], [-2.518, 6.294, -2.67], [0.0, 1.259, -2.67], [0.0, 3.777, -2.67], [1.259, 3.777, -1.78], [-1.259, 1.259, -1.78], [-1.259, 3.777, -1.78], [-1.259, 6.294, -1.78], [-3.777, 3.777, -1.78], [1.259, 5.036, -0.89], [-1.259, 2.518, -0.89], [-1.259, 5.036, -0.89], [-3.777, 2.518, -0.89], [1.259, 2.518, -0.89], [-2.518, 5.036, 0.0], [0.0, 0.0, 0.0], [0.0, 2.518, 0.0], [0.0, 5.036, 0.0], [-2.518, 2.518, 0.0], [-2.518, 6.294, 0.89], [0.0, 1.259, 0.89], [0.0, 3.777, 0.89], [-2.518, 1.259, 0.89], [-2.518, 3.777, 0.89], [-1.259, 3.777, 1.78], [-1.259, 6.294, 1.78], [-3.777, 3.777, 1.78], [1.259, 3.777, 1.78], [-1.259, 1.259, 1.78], [-1.259, 5.036, 2.67], [-3.777, 2.518, 2.67], [1.259, 2.518, 2.67], [1.259, 5.036, 2.67], [-1.259, 2.518, 2.67], [0.0, 2.518, 3.561], [0.0, 5.036, 3.561], [-2.518, 2.518, 3.561], [-2.518, 5.036, 3.561], [0.0, 0.0, 3.561], [-2.519, 3.776, 4.444], [-2.514, 6.294, 4.449], [0.0, 1.26, 4.447], [0.007, 3.775, 4.446], [-2.516, 1.258, 4.449], [-1.256, 3.779, 5.324], [-3.776, 3.775, 5.335], [-1.258, 1.256, 5.334], [-1.261, 6.299, 5.341], [1.266, 3.775, 5.339], [-1.253, 2.52, 6.209], [-1.261, 5.034, 6.223], [1.271, 5.033, 6.23], [-3.775, 5.024, 6.22], [-3.777, 2.53, 6.229], [-0.002, 5.034, 7.097], [0.0, 2.488, 7.1], [-2.509, 2.538, 7.099], [-2.524, 5.039, 7.128], [-5.02, 2.524, 7.141], [-2.527, 1.302, 7.946], [0.004, 3.716, 7.949], [-2.509, 6.303, 8.027], [-2.495, 3.802, 8.033], [-0.008, 1.246, 8.047], [1.215, 3.756, 8.863], [-1.205, 6.317, 8.89], [-1.33, 1.281, 8.888], [-1.195, 3.745, 8.893], [-3.758, 3.775, 8.967], [0.824, 5.016, 9.652], [-0.819, 5.024, 9.663], [-1.276, 2.488, 9.761], [-3.688, 5.098, 9.761], [-3.812, 2.499, 9.793], [-2.507, 2.344, 11.1], [1.354, 3.03, 11.444], [0.72, 5.17, 12.528], [-1.78, 6.383, 12.698], [-0.545, 2.602, 12.81], [-3.023, 3.822, 12.854], [0.01, 0.662, 14.183], [-1.052, 4.564, 14.184], [-0.533, 2.611, 15.72], [-1.784, 6.387, 15.702], [0.734, 5.126, 15.723], [-3.048, 3.874, 15.703], [-2.423, 2.003, 17.175], [1.367, 3.221, 17.175], [0.735, 5.126, 18.626], [-3.047, 3.872, 18.646], [-0.532, 2.611, 18.628], [-1.784, 6.387, 18.648]]}, "structure_relaxed_in_r2scan": {"lattice_angstrom": [[2.518, 5.035, 0.0], [-5.035, 2.518, 0.0], [1.232, 0.033, 35.037]], "species": ["Si", "Si", "Pt", "Pt", "Pt", "Pt", "Si", "Si", "N", "N", "N", "N", "N", "C", "C", "C", "C", "C", "C", "C", "C", "C", "C", "C", "C", "C", "C", "C", "C", "C", "C", "C", "C", "C", "C", "C", "C", "C", "C", "C", "C", "C", "C", "C", "C", "C", "C", "C", "C", "C", "C", "C", "C", "C", "C", "C", "C", "C", "C", "C", "C", "C", "C", "C", "C", "C", "C", "C", "C", "C", "C", "C", "C", "C", "C", "C", "C", "C", "C", "C", "C", "C", "C", "C", "C", "C", "C", "C", "C", "C", "C", "C", "C", "C", "C", "C", "C", "C", "C", "C", "C", "C", "C", "C", "C", "C", "C", "C", "C", "C", "C", "C", "C", "C", "C", "C", "C", "C", "C", "C", "C", "C", "C", "N", "N", "N", "N", "N", "Si", "Si", "Pt", "Pt", "Pt", "Pt", "Si", "Si", "Pt", "Pt", "Pt", "Pt", "Si", "Si", "Pt", "Pt", "Pt", "Pt"], "cartesian_positions_angstrom": [[-2.276, 4.438, -15.044], [-1.124, 0.586, -15.036], [-4.217, 3.77, -13.716], [-1.759, 2.5, -13.645], [-2.934, 6.302, -13.579], [-0.463, 5.06, -13.547], [0.172, 3.006, -12.366], [-3.794, 2.328, -11.978], [2.46, 5.005, -10.678], [0.086, 2.592, -10.659], [-2.544, 2.477, -10.656], [-2.131, 5.02, -10.564], [-0.388, 5.029, -10.546], [0.008, 1.26, -9.871], [-2.462, 3.748, -9.803], [-2.475, 6.302, -9.783], [-0.06, 6.301, -9.784], [-0.04, 3.778, -9.776], [-1.266, 1.242, -8.944], [-3.766, 3.796, -8.941], [1.263, 3.78, -8.922], [-1.256, 3.714, -8.857], [-1.267, 6.335, -8.844], [1.265, 5.034, -8.034], [1.257, 2.518, -8.029], [-1.262, 5.029, -8.001], [-1.262, 2.484, -8.0], [-3.775, 2.544, -7.998], [0.003, 2.506, -7.122], [-0.004, 0.009, -7.124], [-2.517, 5.034, -7.121], [-0.0, 5.034, -7.125], [-2.52, 2.513, -7.111], [0.002, 3.774, -6.236], [-2.522, 6.296, -6.233], [0.002, 1.256, -6.231], [-2.516, 3.774, -6.228], [-0.001, 6.291, -6.226], [1.257, 3.775, -5.344], [-1.258, 3.776, -5.342], [-3.776, 3.773, -5.342], [-1.256, 1.259, -5.344], [-1.262, 6.29, -5.342], [1.258, 5.036, -4.454], [1.259, 2.516, -4.453], [-3.775, 2.516, -4.452], [-1.258, 5.033, -4.451], [-1.259, 2.515, -4.453], [0.0, 5.036, -3.561], [-2.518, 2.518, -3.561], [-2.518, 5.036, -3.561], [0.0, 0.0, -3.561], [0.0, 2.518, -3.561], [0.0, 6.294, -2.67], [-2.518, 3.777, -2.67], [-2.518, 6.294, -2.67], [0.0, 1.259, -2.67], [0.0, 3.777, -2.67], [1.259, 3.777, -1.78], [-1.259, 1.259, -1.78], [-1.259, 3.777, -1.78], [-1.259, 6.294, -1.78], [-3.777, 3.777, -1.78], [1.259, 5.036, -0.89], [-1.259, 2.518, -0.89], [-1.259, 5.036, -0.89], [-3.777, 2.518, -0.89], [1.259, 2.518, -0.89], [-2.518, 5.036, 0.0], [0.0, 0.0, 0.0], [0.0, 2.518, 0.0], [0.0, 5.036, 0.0], [-2.518, 2.518, 0.0], [-2.518, 6.294, 0.89], [0.0, 1.259, 0.89], [0.0, 3.777, 0.89], [-2.518, 1.259, 0.89], [-2.518, 3.777, 0.89], [-1.259, 3.777, 1.78], [-1.259, 6.294, 1.78], [-3.777, 3.777, 1.78], [1.259, 3.777, 1.78], [-1.259, 1.259, 1.78], [-1.259, 5.036, 2.67], [-3.777, 2.518, 2.67], [1.259, 2.518, 2.67], [1.259, 5.036, 2.67], [-1.259, 2.518, 2.67], [0.0, 2.518, 3.561], [0.0, 5.036, 3.561], [-2.518, 2.518, 3.561], [-2.518, 5.036, 3.561], [0.0, 0.0, 3.561], [-2.514, 3.775, 4.448], [-2.519, 6.295, 4.451], [0.002, 1.259, 4.449], [0.004, 3.78, 4.45], [-2.52, 1.256, 4.45], [-1.255, 3.777, 5.339], [-3.773, 3.776, 5.339], [-1.261, 1.257, 5.337], [-1.262, 6.299, 5.342], [1.262, 3.774, 5.347], [-1.258, 2.516, 6.223], [-1.262, 5.038, 6.232], [1.261, 5.034, 6.237], [-3.772, 5.024, 6.234], [-3.775, 2.53, 6.234], [-0.006, 5.028, 7.109], [-0.001, 2.492, 7.114], [-2.513, 2.543, 7.114], [-2.52, 5.038, 7.143], [-5.024, 2.522, 7.144], [-2.525, 1.297, 7.957], [-0.001, 3.718, 7.974], [-2.51, 6.303, 8.032], [-2.507, 3.799, 8.054], [-0.003, 1.247, 8.057], [1.222, 3.774, 8.883], [-1.215, 6.306, 8.897], [-1.316, 1.266, 8.895], [-1.207, 3.751, 8.92], [-3.768, 3.778, 8.986], [0.867, 5.026, 9.65], [-0.878, 5.024, 9.684], [-1.278, 2.477, 9.769], [-3.682, 5.112, 9.774], [-3.83, 2.489, 9.798], [-2.525, 2.323, 11.096], [1.42, 3.02, 11.479], [0.778, 5.088, 12.65], [-1.695, 6.322, 12.691], [-0.51, 2.525, 12.754], [-2.971, 3.782, 12.826], [0.113, 0.611, 14.145], [-1.034, 4.464, 14.152], [-0.469, 2.546, 15.644], [-1.727, 6.321, 15.634], [0.792, 5.07, 15.657], [-2.99, 3.812, 15.639], [-2.375, 1.952, 17.072], [1.429, 3.161, 17.072], [0.787, 5.073, 18.489], [-2.992, 3.815, 18.507], [-0.472, 2.55, 18.5], [-1.731, 6.327, 18.51]]}}], "notes_on_the_results": {"notes": ["the search could add or remove atoms at the chemical potentials given, as if from a reservoir, and the interface energy includes what that gained; had the two crystals been their only source, with pure elements left over, the same cells would give 4.50 J/m², or less if those elements reacted in turn", "the learned potential has this contact's own cell up to 4% from r²SCAN's, so its choice of cells, and the strain energy that the interface energy rests on, are less sure"]}, "run_times": ["structure search with the learned potential PET-MAD, 2 runs (126 to 146 atoms): 1,307 to 1,385 s each on 16 vCPUs (AMD EPYC).", "r²SCAN relaxation in our DFT code, 2 runs (126 to 146 atoms): 152 to 273 s each on 16 vCPUs (Intel Xeon).", "r²SCAN single point in our DFT code, 2 runs (126 to 146 atoms): 396 to 476 s each on 16 vCPUs (Intel Xeon)."]}